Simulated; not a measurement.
{"formula": "CaAgBi", "space_group": "P6_3/mmc", "property": "band gap", "method": {"name": "HSE06, without phonons or spin–orbit coupling, but for the values that name the coupling", "program": "dft", "known_error": "In our tests HSE06 closed several narrow gaps, of up to 0.3 eV, and an optical one of 0.75 eV. A zero can also be false where the real crystal has a lower symmetry."}, "notes": ["The remaining notes are on the crystal's structure and ground state.", "A real form can lie above another if it is made at high pressure or temperature. DFT can also misrank two forms, as r²SCAN puts rutile above anatase, and hcp Co above bcc."], "caution": "The crystal's structure or ground state is in some doubt; see the notes after the results.", "values": {"band_gap_eV": 0.0, "band_gap_with_spin_orbit_eV": 0.0}, "structure": {"cell": {"a": 4.82, "c": 7.96}, "sites": [["Ca", "2a", 0, 0, 0], ["Ag", "2c", "1/3", "2/3", 0.25], ["Bi", "2d", "1/3", "2/3", 0.75]], "relaxed_in": "r²SCAN+rVV10", "starting_structure": "a calculated one from the Materials Project"}, "ground_state": {"method": "r²SCAN+rVV10", "program": "dft", "energy_above_hull_meV_per_atom": 44, "band_gap_eV": 0.0, "band_gap_with_spin_orbit_eV": 0.0, "magnetic_order": "none"}, "notes_on_the_results": {"notes": ["The valence and conduction bands overlap, by at least 0.06 eV.", "When HSE06 is made self-consistent with spin–orbit coupling, any gap is still under 0.05 eV.", "The remaining notes are on the crystal's structure and ground state.", "The crystal lies 44 meV per atom above another structure of this formula, one from the Materials Project in space group P6_3mc.", "The ground state's bands, in r²SCAN+rVV10, touch or overlap only slightly, and that functional can close a real gap.", "Spin–orbit coupling takes the ground state's density of states at the Fermi level from 0.04 to 0.08 per eV per atom."]}, "run_times": {"this_property": ["HSE06 single point with band energies (6 atoms, 144 k-points, bands at 5 k-points): 67 s on 16 vCPUs (AMD EPYC).", "HSE06+SOC single point with band energies (6 atoms, 144 k-points, bands at 1 k-point): 4.0 min on 16 vCPUs (AMD EPYC).", "Together these used 81 vCPU-minutes."]}}